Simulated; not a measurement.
{"step": "SiCl4* → SiCl3* + Cl*", "covered_by": "(EtCp)*, 3 in the cell, or 1.9 a nm²", "abbreviations": {"EtCp": "ethylcyclopentadienyl, C7H9"}, "face": "NiSi(111)", "about": "Part of a network of reactions for the thermal atomic layer deposition of NiSi on itself. The slab was cut from the crystal at rev-vdW-DF2's lattice (a = 5.156, b = 3.364, c = 5.600 Å), and is 8.2 Å thick, with its lowest 57% of atoms held and Ni and Si outermost. In rev-vdW-DF2 it had the lowest surface energy, by only 1 to 3%, of 39 endings of 9 low-index faces that aren't polar, each in its smallest cell, at chemical potentials midway between those of the film's equilibria with its two neighbouring solids. In rev-vdW-DF2's tests of this slab with Cl, CO and an adatom, a finer k-mesh than the energies' moved an energy of adsorption by up to 0.01 eV (0.8%), a wider cell (where the site was the same) by 0.009 eV (0.7%), and more held layers by 0.03 eV (2.3%), where the percentages are of those energies' mean size.", "method": "Plane-wave PAW DFT in our DFT code. rev-vdW-DF2 made the structures and vibrations, from starts that learned potentials proposed, and r²SCAN+rVV10, optB88-vdW and RPBE are single points on those structures. optB88-vdW is close kin to rev-vdW-DF2, so their agreement shows little. RPBE has no dispersion, so it binds large fragments too weakly, to the slab and to each other. A star marks what is adsorbed. Energies are electronic, with no zero-point energy unless they say so. PET-MAD ran with D3 dispersion. The slab is Ni56Si64, with its lowest 68 atoms held, in a cell of 1.54 nm² by 27.5 Å, with a dipole correction. Its k-mesh is 2×2 shifted for structures and 3×3 shifted for energies, which are extrapolated from a Gaussian smearing of 0.2 eV. Each energy had a search for lower electronic states. rev-vdW-DF2's also tested for a magnet, and the other methods have spin only where it found one. In a bond or a structure the slab's atoms are marked (s) and the layer's (l), and z is from the slab's highest atom under the layer alone. Atoms count as bonded within 1.22 times the sum of their covalent radii plus 0.1 Å, and hollows of different stacking aren't told apart. Wavenumbers are with the slab held still, so by the reduced mass the stretch of a bond to one of its atoms is too low, by up to about half where that atom is much the lighter. The layer is held still too, so the stretch of a heavy atom's bond to one of its light atoms can be several times too low. The layer's copies are spectators, and whatever the equation names is added to them. Every structure has that same count, which stay whole on the slab but are arranged anew, and its energy is taken against the layer alone, as its own search arranged it, which needn't be the lowest way. What is added can squeeze the spectators into the rest of a small cell, which can cost more than on a wide face at this coverage. Only a metal atom that is added, bare or in a complex, may bond to spectators, and not if one of its ligands is their like. Any other bond to one counts as another species, and so as another step. Whether such a layer would form, or last at a process's temperature, isn't tested here. Each reactant and product is at its lowest found, in a cell of its own with the whole layer. But SiCl4* was sought by landing the free molecule, so a lower form may lie behind a barrier. A path may pass through such a form, and the values still count from the given one.", "the_layer_alone_in_rev-vdW-DF2": {"copies_by_their_bonds": {"C to 1 Si (×3)": 3}}, "search": "The learned potential PET-MAD began 18 scans and 40 guesses with the bonds half made, tried tops in 112 further arrangements of the spectators, and refined the lowest. DFT tried 2 of its lowest paths, and a lower one may exist. Moves between sites, of the spectators too, are taken to be faster than the step.", "known_errors": ["Against 15 barriers of small molecules on Ru, Rh, Ir and NiAl, derived from measurements (three are those of functionals that match molecular beams, one of them RPBE), the mean absolute error was 0.41 eV (46% of the mean size) in rev-vdW-DF2, 0.50 (55%) in r²SCAN+rVV10, 0.35 (39%) in optB88-vdW and 0.16 (18%) in RPBE. On average rev-vdW-DF2 put the 7 from the gas 0.56 eV (77%) too low, the 5 splittings on the surface 0.29 eV (31%) too low and the 3 recombinations 0.28 eV (22%) too high. In rev-vdW-DF2, 29 differences between them of over 0.2 eV (0.87 on average) were 58% off, and 86% had the right sign. So rev-vdW-DF2 missed our pass mark (0.2 eV and 25%, with differences under 50% off and 85% right in sign). RPBE met it. Trends between faces are barely tested. No measured case had a halogen, a precursor or a large ligand, or was on Mo or a silicide.", "That check is of clean faces. Among spectators only two values were checked, water's binding among O on Ru and CO's barrier to burning among O on Rh (with 0.44 of a layer, against the measured 0.5), and the mean absolute error was 0.18 eV (20% of the mean size) in rev-vdW-DF2, 0.33 (37%) in r²SCAN+rVV10, 0.18 (21%) in optB88-vdW and 0.27 (30%) in RPBE. These are too few for a pass.", "A lower arrangement may exist. A fragment that is no step's reactant has seldom had such a start.", "Of 161 random states and tops on covered faces, a search twice as long from another seed found one lower by over 0.1 eV for 29 (18%), by 1.12 eV at most, and only a higher one for 25. It found one for 1 of the 2 that had none.", "In 14 random cases with no spin in the narrower cells, VASP's r²SCAN+rVV10 gave the saddles' heights over their two ends within 0.008 eV of this program's on average (1.0% of their mean size), and 0.04 eV at worst."], "outcome": "The top is a saddle that was converged on DFT's forces, with a negative curvature along its mode. DFT relaxations from its two sides gave the structures before and after it. Those could stop at 0.05 eV/Å, so either may be a shelf and no true minimum.", "top_above_the_reactants_eV": {"covered": {"rev-vdW-DF2": 0.52, "r²SCAN+rVV10": 0.61, "optB88-vdW": 0.54, "RPBE": 1.04, "range": "0.52 eV, 77% of their mean size (0.09 eV without RPBE)"}, "clean": {"rev-vdW-DF2": 0.52, "r²SCAN+rVV10": 0.6, "optB88-vdW": 0.55, "RPBE": 0.81}}, "top_above_the_free_molecule_eV": {"covered": {"rev-vdW-DF2": 0.06, "r²SCAN+rVV10": 0.14, "optB88-vdW": -0.08, "RPBE": 1.24, "range": "1.32 eV, 347% of their mean size (0.22 eV without RPBE)", "signs": "differ"}, "clean": {"rev-vdW-DF2": 0.11, "r²SCAN+rVV10": 0.17, "optB88-vdW": 0.03, "RPBE": 1.05}}, "rise_of_the_top_from_the_clean_face_eV": {"rev-vdW-DF2": -0.05, "r²SCAN+rVV10": -0.02, "optB88-vdW": -0.11, "RPBE": 0.2, "range": "0.31 eV, of values near zero (0.09 eV without RPBE)", "signs": "differ, but only by RPBE's"}, "rates": {"about": "By transition-state theory, at kT/h over the highest in free energy of the top and the two sides, with no tunnelling, diffusion or count of equivalent paths. Where two fragments meet, a constant is per site, and is to be multiplied by both coverages. The adsorbate's atoms vibrate harmonically on a rigid slab, with imaginary modes and those under 50 cm⁻¹ raised to that, which understates the entropy of what is loosely bound. They leave out the layer's own vibrations and the entropy of its arrangements. The products apart have no energy here, so no rise to them is counted.", "°C": [200, 300, 400], "forward": {"rev-vdW-DF2_zero_point_change_to_the_top_eV": -0.03, "rev-vdW-DF2_prefactor_over_the_top_at_300_°C_per_s": "1.9e+12", "log10_rate_constant_per_s": {"rev-vdW-DF2": [7.0, 7.9, 8.6], "r²SCAN+rVV10": [6.0, 7.1, 7.9], "optB88-vdW": [6.7, 7.7, 8.4], "RPBE": [1.4, 3.3, 4.7], "range": [5.6, 4.6, 3.9], "range_without_RPBE": [1.0, 0.8, 0.7]}}, "from_the_gas": {"about": "Of an ideal gas that is trapped at every collision, and then either leaves or takes this step, on 15 sites a nm². It assumes a free way to where the path begins, which may be a ready hole in the layer, so the real chance may be orders of magnitude lower.", "collisions_per_site_and_s_at_10_Pa": [6200.0, 5600.0, 5200.0], "log10_chance_per_collision_if_the_way_in_is_free": {"rev-vdW-DF2": [-4.4, -4.1, -3.9], "r²SCAN+rVV10": [-5.3, -4.9, -4.5], "optB88-vdW": [-2.9, -2.9, -2.8], "RPBE": [-17.0, -14.5, -12.7], "range": [14.1, 11.6, 9.9], "range_without_RPBE": [2.4, 2.0, 1.7]}}}, "in_rev-vdW-DF2": {"apart": {"SiCl4*": "it lies clear of the slab", "Cl*": "Cl to 1 Si"}, "along_the_path": {"before": {"eV_against_the_top_on_the_structures_mesh": -0.5, "parting_Si2–Cl4_Å": 2.04, "bonded": "it lies clear of the slab"}, "top": {"eV_against_the_top_on_the_structures_mesh": 0.0, "parting_Si2–Cl4_Å": 2.11, "bonded": "no bond to the slab"}, "after": {"eV_against_the_top_on_the_structures_mesh": -1.34, "parting_Si2–Cl4_Å": 3.23, "bonded": "Si to 1 Si; Cl to 1 Si"}}, "at_the_top": {"bonds_to_the_slab_Å": "none, and the nearest contact is 3.02 Å", "own_bonds_Å": {"Cl1–Si2": 2.1, "Si2–Cl3": 2.1, "Si2–Cl4": 2.11, "Si2–Cl5": 2.08}, "bader_charge_e": -0.34, "bader_charges_e": {"Cl1": -0.73, "Si2": 2.57, "Cl3": -0.73, "Cl4": -0.72, "Cl5": -0.74}, "work_function_eV": {"the_layer_alone": 3.83, "with_it": 4.33}, "wavenumbers_cm-1": "110i 32 33 42 44 87 109 139 149 205 222 322 437 517 520", "to_the_nearest_spectators_Å": ["Cl3–H(l) 2.68", "Cl3–H(l) 2.73", "Cl4–H(l) 2.76"], "structure_Å": "Cl1 0.00 0.00 5.14; Si2 -0.09 -0.43 3.08; Cl3 1.77 -1.42 2.98; Cl4 -0.73 1.48 2.49; Cl5 -1.65 -1.79 3.02; H(l) 3.35 -3.41 2.10; H(l) 3.59 0.58 2.56; H(l) -1.02 3.79 3.97"}}, "notes": ["Some of the clean face's values are from a cell of another width.", "In RPBE the reactant lies above the free molecule at this structure, so barriers and rates from that state mean little there."], "run_times": ["a search for a fragment's layers with the learned potential PET-MAD (200 atoms): 2,948 s on 16 vCPUs (AMD EPYC).", "anneals by molecular dynamics, and relaxations with a learned potential, and not DFT (168 atoms): 89 s on one shared H100.", "relaxations with a learned potential, and not DFT (168 atoms): 2 s on one shared H100.", "rev-vdW-DF2 relaxation of a slab in our DFT code, 4 runs (168 atoms): 301 to 651 s each on 16 vCPUs (AMD EPYC).", "rev-vdW-DF2 single point on a slab in our DFT code, with a search for lower electronic states, 3 runs (168 to 173 atoms): 46 to 877 s each on 16 vCPUs (AMD EPYC).", "a search for a fragment's poses with the learned potential PET-MAD (125 atoms): 670 s on 16 vCPUs (AMD EPYC).", "a search for a step's saddles with the learned potential PET-MAD, 2 runs (125 to 173 atoms): 1,532 to 4,832 s each on 16 vCPUs (Intel Xeon).", "a search for a fragment's poses among spectators with the learned potential PET-MAD (173 atoms): 530 s on 16 vCPUs (AMD EPYC).", "rev-vdW-DF2 search for a saddle and its ends in our DFT code, with the learned potential PET-MAD choosing the steps (173 atoms): 3,506 s on 16 vCPUs (Intel Xeon).", "r²SCAN+rVV10 single point on a slab in our DFT code, with a search for lower electronic states, 2 runs (168 to 173 atoms): 475 to 541 s each on 16 vCPUs (AMD EPYC, Intel Xeon).", "optB88-vdW single point on a slab in our DFT code, with a search for lower electronic states, 2 runs (168 to 173 atoms): 114 to 131 s each on 16 vCPUs (AMD EPYC).", "RPBE single point on a slab in our DFT code, with a search for lower electronic states, 2 runs (168 to 173 atoms): 120 to 172 s each on 16 vCPUs (AMD EPYC, Intel Xeon).", "rev-vdW-DF2 force constants of an adsorbate by finite differences in our DFT code (173 atoms): 2,597 s on 16 vCPUs (Intel Xeon)."]}